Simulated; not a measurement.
{"formula": "Sr2MgBi2", "space_group": "Cmc2_1", "property": "Raman spectrum", "method": {"name": "harmonic modes at Γ, from force constants by displacements in r²SCAN+rVV10, and Born charges and Raman tensors by perturbation theory in r²SCAN, with Placzek's formula for a powder's areas at 532 nm and 300 K, off resonance", "program": "The DFT code, with our own scripts for the modes, their symmetries and their areas", "known_error": "In our tests on 40 insulators, half of 110 measured Raman lines were met within 1.4%, and nine in ten within 7%; the line of largest area was the one that is measured strongest in 8 of 10 crystals (whose spectra we took from memory), and no efficiency was set against a measured one."}, "notes": ["Strongest means of largest area. Widths aren't calculated, and a narrow line may stand taller.", "Only a few kinds of bond are examined in naming a mode's motion, so it may also stretch others.", "The vibrations are calculated without spin–orbit coupling, which can shift them with such heavy atoms.", "Stability away from Γ wasn't calculated.", "The remaining notes are on the crystal's structure and ground state.", "The ground state's two gaps alone don't show whether spin–orbit coupling has inverted the bands.", "Without spin–orbit coupling, the gap in r²SCAN+rVV10 of a compound of Pb, Bi or Po can be far wider than the real one, as it is in PbTe and Bi₂Te₃.", "With spin–orbit coupling a gap in r²SCAN+rVV10 is usually too narrow, unless the bands are inverted, so it needn't be nearer the real one than the gap without."], "caution": "Some of these results are doubtful; see the notes after them.", "structure": {"cell": {"a": 4.862, "b": 18.159, "c": 7.985}, "sites": [["Sr", "4a", 0, 0.0268, 0], ["Sr", "4a", 0, 0.2021, 0.3256], ["Mg", "4a", 0, 0.4047, 0.158], ["Bi", "4a", 0, 0.1725, 0.7499], ["Bi", "4a", 0, 0.4345, 0.7861]], "relaxed_in": "r²SCAN+rVV10", "starting_structure": "a calculated one from the Open Quantum Materials Database"}, "values": {"lines_allowed_by_symmetry": 27, "strongest_line_cm-1": 69, "strongest_line_percent_of_area": 24, "strongest_line_efficiency_1e-9_per_cm_per_sr": 2000, "total_efficiency_1e-9_per_cm_per_sr": 8300, "lines": [{"frequency_cm-1": 47, "symmetry": "A1", "area_percent_of_strongest": null, "kinetic_energy_and_motion": "Bi 81%, Sr 18%"}, {"frequency_cm-1": 49, "symmetry": "B2", "area_percent_of_strongest": null, "kinetic_energy_and_motion": "Bi 81%, Sr 18%"}, {"frequency_cm-1": 54, "symmetry": "A2", "area_percent_of_strongest": 12, "kinetic_energy_and_motion": "Bi 74%, Sr 23%"}, {"frequency_cm-1": 57, "symmetry": "A1", "area_percent_of_strongest": 30, "kinetic_energy_and_motion": "Bi 83%, Sr 15%"}, {"frequency_cm-1": 66, "symmetry": "B1", "area_percent_of_strongest": "<1", "kinetic_energy_and_motion": "Bi 78%, Sr 21%"}, {"frequency_cm-1": 69, "symmetry": "A1", "area_percent_of_strongest": 100, "kinetic_energy_and_motion": "Sr 75%, Bi 24%"}, {"frequency_cm-1": 72, "symmetry": "B2", "area_percent_of_strongest": 3, "kinetic_energy_and_motion": "Bi 83%, Sr 16%"}, {"frequency_cm-1": 74, "symmetry": "A2", "area_percent_of_strongest": 5, "kinetic_energy_and_motion": "Bi 93%"}, {"frequency_cm-1": 81, "symmetry": "A1", "area_percent_of_strongest": 94, "kinetic_energy_and_motion": "Bi 81%, Sr 17%"}, {"frequency_cm-1": 82, "symmetry": "B2", "area_percent_of_strongest": 11, "kinetic_energy_and_motion": "Bi 82%, Sr 16%"}, {"frequency_cm-1": 87, "symmetry": "B2", "area_percent_of_strongest": 1, "kinetic_energy_and_motion": "Sr 58%, Bi 41%"}, {"frequency_cm-1": 94, "symmetry": "B1", "area_percent_of_strongest": 1, "kinetic_energy_and_motion": "Sr 78%, Bi 20%"}, {"frequency_cm-1": 98, "symmetry": "A2", "area_percent_of_strongest": 2, "kinetic_energy_and_motion": "Sr 74%, Bi 25%"}, {"frequency_cm-1": 105, "symmetry": "A2", "area_percent_of_strongest": 2, "kinetic_energy_and_motion": "Sr 97%"}, {"frequency_cm-1": 106, "symmetry": "A1", "area_percent_of_strongest": 12, "kinetic_energy_and_motion": "Sr 79%, Bi 17%"}, {"frequency_cm-1": 109, "symmetry": "B2", "area_percent_of_strongest": 7, "kinetic_energy_and_motion": "Sr 70%, Bi 30%"}, {"frequency_cm-1": 113, "symmetry": "A1", "area_percent_of_strongest": 40, "kinetic_energy_and_motion": "Sr 76%, Bi 22%"}, {"frequency_cm-1": 114, "symmetry": "A1", "area_percent_of_strongest": 8, "kinetic_energy_and_motion": "Sr 86%"}, {"frequency_cm-1": 121, "symmetry": "B1", "area_percent_of_strongest": 2, "kinetic_energy_and_motion": "Sr 70%, Bi 29%"}, {"frequency_cm-1": 124, "symmetry": "B2", "area_percent_of_strongest": "<1", "kinetic_energy_and_motion": "Sr 85%"}, {"frequency_cm-1": 131, "symmetry": "B2", "area_percent_of_strongest": 4, "kinetic_energy_and_motion": "Sr 79%"}, {"frequency_cm-1": 155, "symmetry": "A1", "area_percent_of_strongest": 31, "kinetic_energy_and_motion": "Mg 90%; stretches Mg–Bi"}, {"frequency_cm-1": 187, "symmetry": "B2", "area_percent_of_strongest": 7, "kinetic_energy_and_motion": "Mg 71%, Sr 27%; stretches Mg–Bi"}, {"frequency_cm-1": 227, "symmetry": "B2", "area_percent_of_strongest": 4, "kinetic_energy_and_motion": "Mg 95%; stretches Mg–Bi"}, {"frequency_cm-1": 232, "symmetry": "A1", "area_percent_of_strongest": 36, "kinetic_energy_and_motion": "Mg 92%; stretches Mg–Bi"}, {"frequency_cm-1": 238, "symmetry": "B1", "area_percent_of_strongest": 1, "kinetic_energy_and_motion": "Mg 92%; stretches Mg–Bi"}, {"frequency_cm-1": 238, "symmetry": "A2", "area_percent_of_strongest": 4, "kinetic_energy_and_motion": "Mg 94%; stretches Mg–Bi"}], "optical_modes_by_where_symmetry_allows_them": {"Raman": "5A2", "Raman and infrared": "9A1 + 4B1 + 9B2"}, "mean_electronic_permittivity": 9.94}, "ground_state": {"method": "r²SCAN+rVV10", "program": "dft", "energy_above_hull_meV_per_atom": 0, "magnetic_order": "none"}, "notes_on_the_results": {"notes": ["Its lines under 50 cm⁻¹ aren't counted among the strongest, in the shares or in the efficiencies. They lie close to the laser's own line, and their areas go nearly as the inverse square of an unsure frequency. As calculated, and in percent of the strongest line above 50 cm⁻¹, those areas are 12 at 47 and under 1 at 49 cm⁻¹.", "The line at 81 cm⁻¹ is 94% as strong as the strongest, so a small error could make them change places.", "In the vibration at 69 cm⁻¹, with the largest move of an atom taken as 0.1 Å, the first-order changes of length include −0.02 to +0.02 Å for Mg–Bi (2.90 to 3.09 Å long) and −0.12 to +0.04 Å for Sr–Bi (3.32 to 3.49 Å long, and changing most at 3.43).", "For the three strongest lines above 50 cm⁻¹, the sites with at least 15% of the kinetic energy are: Sr2 (54%), Sr1 (21%) and Bi1 (17%) in the A1 line at 69 cm⁻¹; Bi2 (53%), Bi1 (27%) and Sr2 (16%) in the A1 line at 81 cm⁻¹; Sr1 (56%) and Sr2 (20%) in the A1 line at 113 cm⁻¹. An element's sites are numbered in the structure's order.", "With a least direct gap of only 1.00 eV in r²SCAN+rVV10, the Raman strengths are rough, and in our test a gap of 1.2 eV gave ZnO the wrong strongest line. They grow fast as a gap narrows, so any error in the gap shows in them, and a laser of 2.33 eV that is near the real gap, or above it, gives other strengths, by resonance.", "Polar modes are given at their transverse frequencies, with only the Raman area that is scattered within about 15 cm⁻¹ of those. Their longitudinal and oblique waves scatter at other frequencies, up to 248 cm⁻¹, and are left out of the lines, the total and the shares."]}, "run_times": {"this_property": ["r²SCAN+rVV10 finite-difference Γ-point phonons with their ground state (10 atoms, 60 k-points): 1.9 min on 16 vCPUs (AMD EPYC).", "r²SCAN DFPT permittivity and Born charges with their ground state (10 atoms, 60 k-points, 405-point k-mesh for the density and further k-points of its own for the field's response): 2.3 min on 16 vCPUs (AMD EPYC).", "r²SCAN DFPT Raman tensors and χ⁽²⁾ with their ground state (10 atoms, 75 k-points, 1,352-point k-mesh for the density and further k-points of its own for the field's response): 18 min on 16 vCPUs (Intel Xeon).", "Together these used 5.8 vCPU-hours."]}}